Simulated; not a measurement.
{"formula": "Na3ZrV2Se6", "space_group": "C2/m", "property": "orbital make-up of the electronic states", "method": {"name": "r²SCAN, with Löwdin's projections of the states", "program": "our DFT code", "known_error": "In our tests on 61 crystals, our DFT code and VASP agreed within 0.05 eV on a centre and 1 point on a share nine times in ten, but another choice of orbitals often changes a share by 10 to 60% of itself, and typically moves a centre by 0.1 eV, or by 0.3 for an early metal's d and 0.7 for a metal's p."}, "notes": ["Our DFT code projects the states on free atoms' orbitals, made orthogonal by Löwdin's method, and our own script averages over energy, so counts and shares are approximate.", "A shell's centre is the mean energy of the middle 80% of its filled states, over all its element's atoms, and its marks are the means around their 10% and 90% points. Its count includes its share of the bonds, so a formally empty shell has one too.", "Energies are from the valence-band top, and states are counted down to −17 eV. A shell may have gaps between its marks, so its centre is a mean and needn't be a level. Weight in a distant band can pull a mark far out, and the centre too.", "The shares of the highest filled and the lowest empty state are means over any states that are degenerate with them. Those within 0.3 eV can differ, since a flatter band nearby can outweigh that state.", "The rest of the states lies in shells that aren't named, such as most elements' outer s, or in no orbital, as between the atoms. Most metals' empty p shells aren't projected on, so their neighbours' counts and shares take in part of that weight.", "These states are calculated without spin–orbit coupling, which would split Se 4p.", "The remaining notes are on the crystal's structure and ground state.", "r²SCAN can choose the wrong magnetic order, or give one to a crystal that really has none."], "caution": "The crystal's structure or ground state is in some doubt; see the notes after the results.", "values": {"filled_shells": {"Zr 4d": {"electrons_per_atom": 2.6, "centre_eV": null, "lower_mark_eV": null, "upper_mark_eV": -1.7}, "V 3d": {"electrons_per_atom": 3.7, "centre_eV": -1.35, "lower_mark_eV": -3.8, "upper_mark_eV": -0.2}, "Se 4p": {"electrons_per_atom": 4.9, "centre_eV": -2.91, "lower_mark_eV": -4.4, "upper_mark_eV": -1.4}}, "shares_within_0.3_eV_of_the_valence_band_top_percent": {"V 3d": 74, "Se 4p": 21, "Zr 4d": 2, "the rest": 3}, "shares_within_0.3_eV_of_the_conduction_band_bottom_percent": {"V 3d": 83, "Se 4p": 13, "Zr 4d": 2, "the rest": 2}, "shares_of_the_highest_filled_state_percent": {"V 3d": 75, "Se 4p": 22, "Zr 4d": 2, "the rest": 1}, "shares_of_the_lowest_empty_state_percent": {"V 3d": 83, "Se 4p": 14, "Zr 4d": 2, "the rest": 2}}, "structure": {"cell": {"a": 6.553, "b": 11.502, "c": 7.273, "beta": 107.7}, "sites": [["Na", "2a", 0, 0, 0], ["Na", "4g", 0, 0.3369, 0], ["Zr", "2d", 0, 0.5, 0.5], ["V", "4h", 0, 0.1721, 0.5], ["Se", "4i", 0.2287, 0, 0.7116], ["Se", "8j", 0.244, 0.3308, 0.7177]], "relaxed_in": "r²SCAN", "starting_structure": "a calculated one from the Alexandria database"}, "ground_state": {"method": "r²SCAN", "program": "our DFT code", "energy_above_hull_meV_per_atom": 0, "magnetic_order": "antiferromagnetic"}, "notes_on_the_results": {"notes": ["Part of Zr 4d lies far down, among the s bands, which pull its lower mark down to −9.5 eV, and can pull its centre too, which comes out at −3.57 eV, so neither is given as a value.", "The remaining notes are on the crystal's structure and ground state.", "In its magnetic order, a distortion strains the crystal by up to 0.8% and shifts atoms by up to 0.09 Å, which is averaged out in the structure that is given.", "Without a U, the gap in r²SCAN of a compound with moments on an open d shell can be several times too narrow."]}, "run_times": {"this_property": ["Our DFT code, r²SCAN single point with density of states (24 atoms, 75 k-points, 360-point k-mesh for the density of states, spin-polarised): 13 min on 16 vCPUs (Intel Xeon)."]}}